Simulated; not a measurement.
{"material": "amorphous SiO₂/largely crystalline HfO₂ with an oxide layer of 75% V and 25% Tc", "family": "dipole layers between amorphous silica and largely crystalline hafnia", "design": {"dopant": "Tc", "codopant": "V", "share": 75}, "added_cations_1e14_per_cm2": {"Tc": 1.81, "V": 5.44}, "method": "Learned potentials made this structure. NEP89 quenched the two films, and PET-MAD relaxed them, and then, with every mass set to 25 u, melted the middle of the stack at 5000 K, held it at 3200 K for 4.5 ps, cooled it to 1400 K in 9 ps and then to 100 K, and relaxed it. r²SCAN at 500 eV (PAW, Γ point, dipole correction) then relaxed it for up to 12 steps, towards 0.12 eV/Å. Atoms tagged 0 stayed where the potentials put them, and those tagged 2 moved as one body. The undoped stacks' and crystalline oxides' values were calculated beforehand in the DFT code, with the same PAW files. A threshold shift is the vacuum step of a blank, which is the same stack with a layer of HfO₂, less this stack's. In trials with Tc alone, no chain of bonds joined the silica to the hafnia in 8 of 11 cells. The shift of such a cell is that of two separate faces with the oxide between them, and not of a bonded gate stack.", "check_against_measurements": "This method missed its check: for six elements, differences between mean shifts were 0.32 V off, where 0.25 was allowed and predicting no change gives 0.44. That supports a large change's direction, and not its size. The other quantities are unchecked. No measured shift was compared for Tc. No measured shift was compared for V.", "limits": "There is no silicon channel, gate metal or fixed charge, and the layer was put at the interface by hand. The potentials have no explicit long-range electrostatics. PET-MAD's energies favour large dipoles more than r²SCAN's do, so it probably exaggerates differences between layers. The slab's free faces can set its gap. The melt's height is fixed by an assumed volume for each oxide, which the added thickness mostly repeats.", "note": "This is one small glass. Its step scatters from glass to glass by 0.6 to 1.2 V, depending on the layer, so only the mean of many is a prediction. A state's shares are as the DFT code divides it among the atoms, and another division would give other shares.", "zero_of_the_shifts": "The blank only adds HfO₂ to HfO₂, which should shift nothing, yet its vacuum step lies 0.26 ± 0.05 V from that of the stack with no layer, for an unknown cause. So the zero of these shifts is unsure by about that much, and those from the blank were mostly more negative than the measured ones. This layer's mean shift is negative from the blank and positive from the stack with no layer, so the calculation doesn't show which way it moves a threshold.", "r2SCAN": {"vacuum_step_hafnia_less_silica_eV": -1.307, "slab_gap_eV": 1.657, "highest_filled_state_shares": {"O": 0.93, "Si": 0.0, "Hf": 0.05, "Tc": 0.0, "V": 0.02}, "lowest_empty_state_shares": {"O": 0.48, "Si": 0.0, "Hf": 0.02, "Tc": 0.43, "V": 0.07}, "threshold_shift_V": -0.37, "largest_force_left_eV_per_angstrom": 0.07, "dopants": {"Tc": {"effective_coordination_number": 4.09, "oxygen_bond_angstrom": 1.739, "share_of_its_oxygens_on_Si": 0.0, "share_of_its_oxygens_on_Hf": 0.56}, "V": {"effective_coordination_number": 4.03, "oxygen_bond_angstrom": 1.738, "share_of_its_oxygens_on_Si": 0.13, "share_of_its_oxygens_on_Hf": 0.7}}, "Si_O_Si_bridges": 46, "oxygens_on_one_Si": 4, "O_O_bonds": 0}, "structure_from_the_learned_potentials": {"cell_angstrom": [10.5, 10.5, 31.0], "elements": "O O O O Si O O Si Si Si O O Si O O O O Si Si O O O O O Si Si O Si O O O O O Si Si Si O Si Si Si Si O O O O O O Si O O O O O O O O O O Si Si Si O O Si O O Si O O O Si O O O Hf O O Hf O O O Hf O O Hf O Hf Hf O O O O Hf Hf Hf O O O Hf Hf O O O O O O O Hf Hf Hf Hf O O Hf Hf O O O O Hf O O Hf Hf O Hf O Hf O O O Hf O O O O O O Hf O O O O O O O O Tc V V O O O V O O O O O O O O O O V O O Tc O V O O O V", "tags": "010010111110011101101110100110101000000001110010011010100001000001101110212112121222212221121112211222222211111112221111121121121212121222221211111111111111111111111111111111", "positions_angstrom": [[6.782, 2.084, 7.681], [10.495, 7.799, 10.533], [2.41, 1.189, 8.478], [6.141, 0.869, 5.441], [1.279, 7.813, 11.567], [6.708, 7.78, 6.709], [5.441, 7.593, 12.128], [8.935, 2.061, 11.477], [9.785, 4.564, 9.854], [6.605, 8.776, 12.006], [2.422, 3.236, 12.341], [4.824, 8.987, 5.562], [7.979, 6.825, 7.128], [4.944, 2.346, 12.126], [4.79, 6.141, 10.018], [0.696, 4.146, 10.576], [10.348, 5.186, 8.363], [2.345, 0.521, 9.931], [8.915, 7.4, 10.075], [9.706, 1.882, 8.083], [1.312, 1.484, 10.694], [7.253, 9.45, 13.365], [8.914, 5.816, 10.425], [5.014, 4.557, 7.878], [5.152, 1.018, 11.167], [10.426, 5.354, 6.747], [1.465, 5.712, 6.296], [1.076, 2.858, 11.521], [2.036, 9.442, 9.582], [2.702, 5.34, 8.573], [8.778, 3.313, 10.374], [10.083, 3.88, 6.191], [10.236, 2.499, 12.379], [9.359, 0.531, 8.918], [7.016, 2.098, 6.068], [4.957, 0.007, 6.169], [5.346, 5.989, 5.619], [6.513, 0.741, 8.538], [1.21, 9.049, 8.201], [5.143, 7.518, 6.229], [9.977, 2.309, 6.537], [7.798, 8.204, 10.996], [7.782, 1.537, 12.533], [2.532, 5.321, 19.327], [9.336, 6.486, 6.252], [7.905, 10.429, 8.556], [3.684, 0.563, 10.751], [2.366, 6.455, 7.446], [0.948, 1.643, 6.202], [5.798, 10.095, 11.544], [6.061, 1.433, 9.912], [7.331, 5.355, 7.317], [1.48, 9.297, 12.285], [8.602, 1.874, 5.728], [3.902, 3.655, 10.183], [1.222, 7.476, 7.992], [6.362, 3.542, 5.668], [3.753, 7.246, 7.092], [2.174, 0.802, 6.882], [4.313, 6.566, 11.523], [5.979, 4.816, 6.598], [10.334, 9.829, 8.477], [5.356, 10.391, 7.767], [4.13, 4.898, 9.194], [1.809, 9.721, 6.854], [10.08, 9.414, 14.126], [3.925, 3.598, 11.819], [3.577, 0.885, 6.062], [9.264, 0.791, 10.508], [4.296, 5.115, 12.336], [7.354, 0.556, 13.834], [8.545, 7.534, 8.447], [7.69, 5.497, 23.732], [1.879, 6.704, 17.107], [2.438, 6.616, 24.029], [2.666, 6.69, 21.873], [1.582, 3.917, 17.059], [9.44, 1.365, 24.03], [5.904, 9.471, 21.331], [7.688, 8.023, 23.54], [0.636, 6.963, 20.218], [4.188, 4.033, 25.129], [4.18, 2.776, 23.546], [5.939, 7.989, 25.492], [2.438, 1.368, 24.03], [3.286, 0.397, 15.58], [5.94, 6.615, 24.024], [4.188, 9.282, 25.127], [2.441, 5.182, 25.559], [5.967, 1.088, 14.569], [0.373, 9.969, 19.874], [0.685, 8.023, 23.543], [7.685, 8.416, 21.488], [2.471, 0.155, 19.881], [4.168, 2.7, 21.403], [5.942, 5.181, 25.552], [0.686, 2.774, 23.548], [5.974, 6.876, 21.874], [5.865, 0.097, 19.51], [5.94, 1.365, 24.029], [9.439, 2.738, 25.5], [2.436, 7.99, 25.498], [5.938, 10.429, 25.555], [2.44, 10.431, 25.556], [4.188, 0.25, 23.737], [7.688, 2.773, 23.545], [0.742, 7.132, 13.033], [9.336, 5.838, 20.188], [7.727, 2.688, 21.302], [0.782, 2.637, 21.172], [4.211, 8.246, 21.407], [6.249, 8.828, 18.401], [7.776, 7.104, 19.902], [0.688, 9.278, 25.128], [7.689, 9.278, 25.126], [9.44, 10.428, 25.557], [5.19, 4.12, 20.574], [2.351, 1.433, 21.808], [9.357, 6.905, 21.939], [9.942, 10.456, 15.994], [9.322, 9.44, 21.936], [7.689, 0.248, 23.738], [2.18, 1.861, 17.196], [6.129, 5.743, 20.031], [9.438, 7.986, 25.495], [0.466, 8.494, 21.528], [2.864, 8.557, 14.424], [7.69, 4.031, 25.125], [5.984, 1.766, 21.918], [9.438, 5.18, 25.555], [0.053, 5.652, 15.47], [0.689, 4.03, 25.132], [9.207, 3.035, 19.568], [5.938, 2.741, 25.497], [7.424, 4.571, 18.519], [0.689, 0.247, 23.737], [0.691, 5.495, 23.739], [2.438, 2.74, 25.502], [9.441, 6.614, 24.026], [4.18, 8.025, 23.543], [9.484, 1.845, 21.847], [4.188, 5.499, 23.738], [4.012, 8.389, 16.875], [2.383, 9.267, 21.454], [9.232, 3.37, 16.898], [8.426, 0.69, 15.018], [4.076, 9.356, 19.549], [8.138, 3.04, 18.122], [9.388, 10.106, 18.874], [2.856, 9.357, 15.961], [4.212, 1.344, 19.901], [4.479, 6.991, 19.879], [6.788, 2.542, 16.863], [4.935, 7.83, 18.256], [9.203, 0.983, 17.897], [7.018, 1.902, 19.44], [0.254, 4.566, 20.941], [10.021, 5.659, 18.213], [4.053, 2.557, 16.552], [2.331, 10.483, 17.881], [2.761, 7.141, 11.332], [7.962, 9.942, 19.829], [2.488, 3.946, 21.53], [7.81, 4.659, 21.037], [5.451, 1.615, 16.242], [9.5, 9.036, 17.596], [1.089, 9.117, 15.89], [0.763, 5.464, 16.973], [5.67, 6.352, 17.97], [1.893, 5.514, 20.753], [0.707, 1.425, 16.028], [1.534, 2.03, 19.328], [5.492, 0.469, 17.436], [1.044, 8.63, 13.892]]}, "structure_after_r2SCAN": {"cell_angstrom": [10.5, 10.5, 31.0], "elements": "O O O O Si O O Si Si Si O O Si O O O O Si Si O O O O O Si Si O Si O O O O O Si Si Si O Si Si Si Si O O O O O O Si O O O O O O O O O O Si Si Si O O Si O O Si O O O Si O O O Hf O O Hf O O O Hf O O Hf O Hf Hf O O O O Hf Hf Hf O O O Hf Hf O O O O O O O Hf Hf Hf Hf O O Hf Hf O O O O Hf O O Hf Hf O Hf O Hf O O O Hf O O O O O O Hf O O O O O O O O Tc V V O O O V O O O O O O O O O O V O O Tc O V O O O V", "tags": "010010111110011101101110100110101000000001110010011010100001000001101110212112121222212221121112211222222211111112221111121121121212121222221211111111111111111111111111111111", "positions_angstrom": [[6.782, 2.084, 7.681], [10.566, 7.793, 10.463], [2.41, 1.189, 8.478], [6.141, 0.869, 5.441], [1.415, 7.807, 11.406], [6.708, 7.78, 6.709], [5.539, 7.577, 12.074], [9.039, 2.068, 11.455], [9.842, 4.57, 9.86], [6.696, 8.757, 11.965], [2.476, 3.278, 12.384], [4.824, 8.987, 5.562], [7.979, 6.825, 7.128], [4.967, 2.342, 12.117], [4.892, 6.101, 9.974], [0.761, 4.156, 10.568], [10.348, 5.186, 8.363], [2.395, 0.512, 9.931], [8.974, 7.392, 10.048], [9.706, 1.882, 8.083], [1.425, 1.499, 10.738], [7.458, 9.353, 13.285], [8.978, 5.82, 10.442], [5.014, 4.557, 7.878], [5.197, 0.999, 11.187], [10.426, 5.354, 6.747], [1.465, 5.712, 6.296], [1.157, 2.885, 11.531], [2.059, 9.433, 9.569], [2.702, 5.34, 8.573], [8.847, 3.315, 10.368], [10.083, 3.88, 6.191], [10.316, 2.515, 12.373], [9.359, 0.531, 8.918], [7.016, 2.098, 6.068], [4.957, 0.007, 6.169], [5.346, 5.989, 5.619], [6.513, 0.741, 8.538], [1.21, 9.049, 8.201], [5.143, 7.518, 6.229], [9.977, 2.309, 6.537], [7.859, 8.217, 10.926], [7.906, 1.502, 12.487], [3.054, 4.986, 18.93], [9.336, 6.486, 6.252], [7.905, 10.429, 8.556], [3.768, 0.502, 10.695], [2.366, 6.455, 7.446], [0.948, 1.643, 6.202], [5.868, 10.104, 11.622], [6.106, 1.413, 9.932], [7.331, 5.355, 7.317], [1.66, 9.269, 12.149], [8.602, 1.874, 5.728], [3.889, 3.657, 10.185], [1.222, 7.476, 7.992], [6.362, 3.542, 5.668], [3.753, 7.246, 7.092], [2.174, 0.802, 6.882], [4.416, 6.559, 11.464], [5.979, 4.816, 6.598], [10.334, 9.829, 8.477], [5.356, 10.391, 7.767], [4.13, 4.898, 9.194], [1.809, 9.721, 6.854], [10.285, 9.253, 13.96], [3.968, 3.611, 11.818], [3.577, 0.885, 6.062], [9.365, 0.792, 10.498], [4.366, 5.129, 12.308], [7.589, 0.447, 13.73], [8.545, 7.534, 8.447], [8.197, 5.116, 23.356], [2.24, 6.389, 16.588], [2.945, 6.235, 23.653], [3.143, 6.333, 21.488], [1.902, 3.627, 16.747], [9.947, 0.983, 23.654], [6.383, 9.108, 21.002], [8.195, 7.642, 23.164], [1.128, 6.579, 19.804], [4.695, 3.651, 24.753], [4.687, 2.395, 23.17], [6.446, 7.608, 25.116], [2.945, 0.986, 23.654], [3.76, 0.261, 15.378], [6.447, 6.234, 23.648], [4.695, 8.9, 24.75], [2.948, 4.801, 25.182], [6.171, 0.957, 14.395], [0.863, 9.582, 19.539], [1.192, 7.641, 23.166], [8.175, 8.05, 21.125], [2.942, -0.197, 19.55], [4.669, 2.376, 21.037], [6.449, 4.8, 25.176], [1.194, 2.392, 23.171], [6.461, 6.516, 21.498], [6.333, -0.2, 19.235], [6.447, 0.984, 23.652], [9.946, 2.356, 25.124], [2.943, 7.608, 25.122], [6.446, 10.048, 25.179], [2.947, 10.05, 25.18], [4.695, -0.131, 23.36], [8.195, 2.392, 23.168], [0.981, 7.064, 12.881], [9.811, 5.448, 19.8], [8.218, 2.372, 20.934], [1.293, 2.302, 20.874], [4.698, 7.896, 21.047], [6.734, 8.55, 18.078], [8.274, 6.768, 19.53], [1.196, 8.897, 24.751], [8.196, 8.896, 24.749], [9.947, 10.046, 25.181], [5.672, 3.794, 20.193], [2.858, 1.077, 21.457], [9.872, 6.507, 21.557], [10.256, 10.293, 15.759], [9.835, 9.032, 21.574], [8.196, -0.133, 23.362], [2.539, 1.594, 16.924], [6.597, 5.426, 19.64], [9.945, 7.605, 25.119], [0.971, 8.084, 21.153], [3.18, 8.475, 14.152], [8.198, 3.65, 24.749], [6.484, 1.394, 21.52], [9.945, 4.799, 25.178], [0.373, 5.243, 15.026], [1.196, 3.648, 24.755], [9.595, 2.85, 19.206], [6.445, 2.359, 25.12], [7.804, 4.33, 18.126], [1.196, -0.135, 23.361], [1.198, 5.114, 23.362], [2.945, 2.359, 25.126], [9.948, 6.233, 23.649], [4.687, 7.644, 23.166], [9.971, 1.507, 21.451], [4.695, 5.118, 23.361], [4.419, 8.181, 16.541], [2.871, 8.906, 21.107], [9.615, 3.075, 16.539], [8.669, 0.559, 14.905], [4.548, 9.038, 19.206], [8.513, 2.787, 17.763], [9.856, 9.812, 18.605], [3.259, 9.211, 15.721], [4.663, 1.02, 19.557], [4.965, 6.677, 19.494], [7.143, 2.282, 16.587], [5.403, 7.573, 17.889], [9.719, 0.739, 17.694], [7.481, 1.605, 19.094], [0.759, 4.205, 20.531], [10.38, 5.414, 17.774], [4.406, 2.396, 16.472], [2.714, 10.161, 17.545], [2.89, 7.136, 11.155], [8.425, 9.655, 19.548], [2.979, 3.608, 21.159], [8.254, 4.35, 20.687], [5.722, 1.389, 16.067], [9.872, 8.794, 17.289], [1.444, 8.955, 15.622], [1.101, 5.161, 16.529], [6.109, 6.104, 17.549], [2.385, 5.169, 20.345], [1.103, 1.184, 15.701], [1.969, 1.689, 19.011], [5.864, 0.197, 17.201], [1.305, 8.54, 13.744]]}, "run_times": ["melt and quench of 2 cells with the learned potential PET-MAD, 64 runs (174 atoms): 2,580 to 5,944 s each on 4 vCPUs (AMD EPYC, Intel Xeon).", "r²SCAN relaxation, 127 runs (174 atoms): 127 to 1,290 s each on 16 vCPUs (AMD EPYC, Intel Xeon).", "HSE06 single point, 4 runs (174 atoms): 1,443 to 2,003 s each on 16 vCPUs (Intel Xeon)."]}